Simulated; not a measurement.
{"formula": "CsNaNbF6", "space_group": "P-31c", "property": "magnetic ground state among collinear orders", "method": {"name": "r²SCAN", "program": "dft", "known_error": "On insulators without a U in our tests, it told rightly whether a magnet has a net moment or is an antiferromagnet in 124 of 135, missed measured ordered moments by 0.4 μB on average, and gave an order to 9 of 22 that really have none. Its competing phases and elements may have used any of our builds. Put on one zero, their energies agreed within 0.13 meV per atom in nine of ten, but about one magnetic run in fifty ended in another state."}, "notes": ["The moments are spins alone, and a site's is that within a sphere whose radius is about 0.4 of its atom's shortest bond. That holds only a third to three quarters of a 4d or 5d ion's spin.", "This is the lowest state found from seven collinear starts."], "caution": "Some of these results are doubtful; see the notes after them.", "structure": {"cell": {"a": 5.911, "c": 12.275}, "sites": [["Cs", "2b", 0, 0, 0], ["Na", "2c", "1/3", "2/3", 0.25], ["Nb", "2d", "2/3", "1/3", 0.25], ["F", "12i", 0.0371, 0.3969, 0.6631]], "relaxed_in": "r²SCAN", "starting_structure": "a calculated one from the Alexandria database"}, "values": {"magnetic_order": "ferromagnetic", "kind_of_order_is_decided_in_this_method": false, "net_moment_μB_per_formula_unit": 1.0, "magnetisation_T": 0.063, "site_moments_μB": {"Nb": 0.49}}, "ground_state": {"method": "r²SCAN", "program": "dft", "energy_above_hull_meV_per_atom": 33}, "notes_on_the_results": {"notes": ["The lowest orders that were compared lie within 1 meV per magnetic atom of each other, so in this method the crystal would order only below about 10 K, if at all, unless other pairs of spins couple more strongly.", "The magnetic order is undecided, since the lowest states are too close to rank with confidence. One of them has opposed spins and no net moment, and the values are for another.", "Without a U, the gap in r²SCAN of a compound with moments on an open d shell can be several times too narrow."]}}